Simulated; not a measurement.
{"formula": "RbAg3HfS4", "space_group": "P-43m", "property": "spin–orbit splittings at the band edges", "method": {"name": "r²SCAN with spin–orbit coupling", "program": "dft", "known_error": "In our tests on 11 semiconductors with no atom heavier than tellurium, r²SCAN's split-off energies were typically 5% under the measured ones (in Carrier and Wei, arXiv:cond-mat/0403409), while its gaps are usually too narrow, and its spin splittings have had only one test against measurement (Sakano et al., arXiv:1205.3005)."}, "notes": ["The bands, and so the gap, were made self-consistent with spin–orbit coupling, with no atom moved.", "The remaining notes are on the crystal's structure and ground state.", "r²SCAN+rVV10 puts Cu's and Ag's filled d levels too high, so such a compound's gap is typically 0.6 to 1.1 eV too narrow, and can close."], "structure": {"cell": {"a": 6.291}, "sites": [["Rb", "1a", 0, 0, 0], ["Ag", "3c", 0, 0.5, 0.5], ["Hf", "1b", 0.5, 0.5, 0.5], ["S", "4e", 0.2816, 0.2816, 0.2816]], "relaxed_in": "r²SCAN+rVV10", "starting_structure": "a calculated one from the Open Quantum Materials Database"}, "values": {"r²SCAN_gap_without_the_coupling_eV": 1.69, "r²SCAN_gap_with_the_coupling_eV": 1.63, "valence_top_at": "R", "conduction_bottom_at": "Γ", "valence_split_off_energy_eV": 0.072, "valence_spin_splitting_meV": 0, "valence_spin_splitting_coefficient_α_eV_Å": "under 0.05", "conduction_spin_splitting_meV": 0, "conduction_spin_splitting_coefficient_α_eV_Å": "under 0.05"}, "ground_state": {"method": "r²SCAN+rVV10", "program": "dft", "energy_above_hull_meV_per_atom": 85, "magnetic_order": "none"}, "notes_on_the_results": {"notes": ["Without the coupling, the valence edge at R is a threefold level. With it, the edge there is twofold, counting spins, and a fourfold level lies 72 meV lower, which is the split-off energy. The coupling has the reverse of its sign in p orbitals, so papers often give this energy a minus sign.", "Without the coupling, the conduction edge isn't a threefold level that lies clear of the other bands, so it gets no split-off energy.", "Spins at the valence edge: the band's two branches lie within 1 meV of each other. Near R they have no splitting that is linear in k, or one with a coefficient under 0.05 eV Å.", "Spins at the conduction edge: the band's two branches lie within 1 meV of each other. Near Γ they have no splitting that is linear in k, or one with a coefficient under 0.05 eV Å."]}, "run_times": {"this_property": ["r²SCAN single point, 2 runs (9 atoms): 8 s (54 k-points) and 11 s (256 k-points) on 4 vCPUs (Intel Xeon).", "r²SCAN single point with band energies, 2 runs (9 atoms, 54 k-points): 6 s (bands at 4 k-points) and 9 s (bands at 19 k-points) on 4 vCPUs (Intel Xeon).", "r²SCAN+SOC single point with band energies (9 atoms, 54 k-points, with a search for the band edges over many further k-points): 18 s on 16 vCPUs (Intel Xeon).", "Together these used 7.1 vCPU-minutes."]}}